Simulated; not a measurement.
{"formula": "RbBa2P5O15", "space_group": "Pc", "property": "the band gap in the modified Becke–Johnson potential, a semilocal stand-in for a hybrid", "method": {"name": "the mBJ potential, starting from the crystal as relaxed in r²SCAN", "program": "VASP 6.6.1", "run_in": "mBJ", "in_general": "Tran and Blaha's potential (2009) is made for gaps. It is self-consistent on the ground state's structure and magnetic order, without spin–orbit coupling. In our tests against measured gaps, it erred by 0.2 eV without bias for 29 common s–p semiconductors, where r²SCAN was 0.55 too low. mBJ averaged 0.7 too low for wide-gap insulators, 0.4 for empty d shells and 1.3 for copper(I). Open d shells can be far off. VASP gives the potential and its levels, and our own scripts find the band edges.", "caveats": ["The authors of mBJ fitted its two parameters to the measured band gaps of 23 solids, and this crystal may have been among them."]}, "values": {"band_gap_in_mBJ_in_eV": 8.1, "excess_of_the_least_direct_gap_over_the_band_gap_in_mBJ_in_eV": 0.03}, "structure": {"cell": {"a": 8.716, "b": 7.334, "c": 13.935, "beta": 128.48}, "sites": [["Rb", "2a", 0, 0.1412, 0.0004], ["Ba", "2a", 0.1829, 0.3402, 0.3788], ["Ba", "2a", 0.5922, 0.3707, 0.2904], ["P", "2a", 0.0921, 0.3933, 0.6082], ["P", "2a", 0.3924, 0.158, 0.985], ["P", "2a", 0.4161, 0.152, 0.7836], ["P", "2a", 0.7601, 0.3456, 0.6195], ["P", "2a", 0.8058, 0.0494, 0.1866], ["O", "2a", 0.1987, 0.455, 0.1986], ["O", "2a", 0.2353, 0.2242, 0.646], ["O", "2a", 0.2953, 0.013, 0.4789], ["O", "2a", 0.3289, 0.2117, 0.8533], ["O", "2a", 0.361, 0.3239, 0.0338], ["O", "2a", 0.4242, 0.049, 0.2773], ["O", "2a", 0.5777, 0.3591, 0.4899], ["O", "2a", 0.5896, 0.2674, 0.8291], ["O", "2a", 0.621, 0.1231, 0.0555], ["O", "2a", 0.7587, 0.1634, 0.6816], ["O", "2a", 0.8112, 0.1244, 0.2882], ["O", "2a", 0.8167, 0.4961, 0.7075], ["O", "2a", 0.9364, 0.2987, 0.616], ["O", "2a", 0.979, 0.0825, 0.1922], ["O", "2a", 0.9947, 0.435, 0.4769]], "relaxed_in": "r²SCAN", "starting_structure": "a measured one from the Crystallography Open Database"}, "notes_on_the_results": {"notes": ["Band gap in mBJ, by VASP, on the structure that r²SCAN gave: 8.10 eV, indirect, from the zone-boundary point k = (0.5, 0.5, 0) to Γ. The least direct gap is 8.13 eV, at Γ. Here k is in the reciprocal axes of the conventional cell.", "The potential's strength c, which follows from the cell's mean of |∇ρ|/ρ, is 1.45. Becke and Johnson's own potential has c = 1.", "Band gap in r²SCAN itself, by our DFT code in the ground state: 6.00 eV, indirect, from the zone-boundary point k = (0.5, 0.5, 0) to Γ."]}, "run_times": {"this_calculation": ["VASP, mBJ ground state and band-edge search (46 atoms, 18 k-points): 40 min on 16 vCPUs (AMD EPYC)."]}}